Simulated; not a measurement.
{"material": "amorphous Ge₄₇S₅₃", "nominal_atomic_percent": {"Ge": 47.0, "S": 53.0}, "how_its_cells_were_made": "A learned potential (a NEP) cooled 6 melts of about 100 atoms (starting temperature 1200 K) at 0.7 K/ps, under 0.3 GPa, and another, PET-MAD, annealed them. VASP, in r²SCAN+rVV10 without spin, then relaxed each glass's atoms and volume at 0 K. The melts were cooled under a load, which was chosen to bring six trial glasses near their measured densities. So fast a quench leaves more disorder than a real glass has, and the composition may really crystallise or unmix.", "cell": "Number 1 of 6. One cell's values scatter about the glass's.", "atoms_in_the_cell": {"Ge": 47, "S": 53}, "structure": {"method": "A learned potential's quench, last relaxed in r²SCAN+rVV10 by our DFT code.", "cubic_cell_side_angstrom": 13.375, "positions_angstrom": {"Ge": [[3.46, 10.69, 11.79], [13.0, 9.04, 12.88], [2.74, 1.68, 3.67], [2.72, 9.83, 6.61], [2.46, 4.26, 8.75], [5.47, 3.99, 1.89], [7.62, 8.86, 1.36], [3.54, 1.4, 7.13], [8.05, 13.27, 1.39], [8.77, 11.96, 11.76], [1.15, 5.14, 4.38], [11.33, 10.39, 4.71], [1.69, 7.78, 8.47], [8.69, 4.12, 6.16], [4.0, 1.61, 0.17], [12.73, 2.61, 2.85], [10.33, 1.73, 11.81], [5.76, 7.24, 9.41], [0.99, 10.69, 11.72], [0.13, 2.07, 6.38], [7.77, 5.76, 8.05], [10.61, 8.4, 12.45], [7.97, 10.93, 4.73], [10.92, 12.7, 7.91], [7.93, 4.72, 10.9], [9.82, 1.84, 5.99], [12.15, 7.51, 2.35], [12.83, 5.06, 0.28], [4.3, 9.35, 0.39], [7.75, 7.27, 5.36], [2.15, 0.64, 11.54], [7.02, 0.58, 8.99], [3.07, 8.35, 3.54], [6.48, 4.73, 4.02], [1.47, 12.05, 6.27], [4.15, 11.67, 3.14], [13.35, 7.11, 5.44], [6.7, 3.1, 13.24], [6.63, 0.83, 4.99], [9.02, 7.01, 10.95], [0.92, 6.53, 10.57], [4.93, 6.76, 12.99], [10.14, 0.62, 3.84], [12.23, 11.96, 9.96], [4.72, 10.63, 8.45], [11.54, 5.45, 8.36], [8.12, 9.73, 8.82]], "S": [[2.73, 10.14, 1.93], [1.1, 9.04, 4.86], [8.68, 1.83, 2.63], [0.42, 3.54, 8.21], [9.14, 0.43, 10.15], [8.22, 0.36, 6.74], [11.32, 7.47, 4.41], [5.58, 6.57, 4.76], [11.51, 3.34, 1.23], [12.78, 7.47, 7.57], [6.18, 8.77, 7.61], [9.7, 11.85, 3.26], [3.86, 5.31, 1.24], [3.0, 6.04, 7.54], [6.51, 3.22, 5.75], [6.16, 10.51, 1.06], [2.75, 13.14, 0.35], [10.56, 10.66, 10.83], [3.72, 12.57, 10.57], [2.13, 12.91, 4.04], [8.53, 3.69, 9.03], [0.58, 6.17, 2.29], [8.68, 5.24, 4.04], [2.97, 2.9, 5.52], [9.6, 7.07, 8.68], [10.87, 6.57, 0.78], [10.01, 0.0, 13.36], [12.85, 9.51, 1.73], [7.26, 8.47, 10.88], [11.38, 1.66, 7.64], [9.58, 10.19, 6.24], [4.95, 13.28, 6.48], [1.5, 2.77, 2.19], [4.75, 1.8, 2.58], [9.45, 9.79, 0.5], [2.3, 4.76, 10.91], [7.06, 6.81, 0.74], [1.71, 0.3, 7.85], [4.14, 2.73, 8.79], [1.26, 7.45, 12.63], [8.3, 8.82, 3.52], [0.01, 12.76, 11.88], [12.58, 11.85, 6.35], [8.85, 3.58, 12.75], [3.91, 9.16, 10.13], [0.43, 10.36, 9.55], [12.29, 0.49, 3.16], [12.46, 3.89, 4.7], [4.34, 9.98, 4.86], [6.69, 11.61, 9.44], [12.14, 5.8, 10.6], [6.37, 0.92, 13.03], [5.79, 4.28, 11.58]]}}, "density": {"method": "The volume that VASP's r²SCAN+rVV10 gave after the learned potential's quench.", "known_error": "It was about 4% under the measured density in 32 chalcogenide glasses and films.", "g_per_cm3": 3.55}, "thermal_conductivity": {"method": "Calculated by the harmonic theory of Allen and Feldman, in r²SCAN+rVV10 without spin, by our plane-wave PAW DFT code. That relaxed the cell's atoms again at its volume, to 0.003 eV/Å, and found its force constants by perturbation theory, at 300 eV and Γ. They were interpolated to 4×4×4 wavevectors, with the long-ranged forces of the Born charges. A mode's diffusivity sums its couplings to the others by the heat flux, and we gave that sum's delta function a Gaussian's standard deviation of 0.55 meV, which is four spacings of the lower half of the modes. The modes have Bose–Einstein statistics, and the structure is frozen at every temperature. Anharmonicity, the long free paths of sound waves, any electrons' heat and a film's interfaces are left out.", "known_error": "It usually reads low, and it failed its check on changes. For about 35 chalcogenide glasses and films at room temperature, it gave a median of about 0.75 of the measured value, and 0.6 to 1.15 for eight in ten. Most bulk selenides read about 0.7, as did Ge₂Sb₂Te₅, the best-measured film, while one laboratory's films and two Te-rich glasses mostly read high. It followed the changes among bulk Ge–Ga–Se glasses, but among like tellurides it did worse than assuming none. Other temperatures are unchecked, and many such glasses soften or crystallise below 600 K.", "at_300_k_w_per_m_k": 0.263, "along_x_y_and_z_at_300_k_w_per_m_k": [0.233, 0.271, 0.285], "by_temperature_w_per_m_k": {"100 K": 0.209, "150 K": 0.237, "200 K": 0.251, "250 K": 0.258, "300 K": 0.263, "400 K": 0.268, "500 K": 0.27, "600 K": 0.271}}, "dielectric_response": {"method": "Perturbation theory in r²SCAN+rVV10 by our DFT code, on one shifted k-point, with the ions' part from the harmonic modes at Γ. One soft mode can dominate that part in a cell.", "known_error": "These weren't checked against measurements, and defect levels in a quenched cell's gap can inflate them. In 99 chalcogenide cells the electronic constant was a median 6% above that of a method in VASP, and the static one 9%. In this cell, the program warned that the k-points may be too few for this response.", "electronic_dielectric_constant": 10.0, "static_dielectric_constant": 28.3, "mean_born_charges_e": {"Ge": 2.39, "S": -2.12}}, "run_times": ["r²SCAN+rVV10 relaxation, perturbation theory with a field and Allen–Feldman sums in our DFT code (100 atoms): 566 s on 16 vCPUs (AMD EPYC)."]}